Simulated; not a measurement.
{"formula": "Fe5Rh4Pd", "space_group": "P4/mmm", "property": "orbital make-up of the electronic states", "method": {"name": "r²SCAN, with Löwdin's projections of the states", "program": "our DFT code", "known_error": "In our tests on 61 crystals, our DFT code and VASP agreed within 0.05 eV on a centre and 1 point on a share nine times in ten, but another choice of orbitals often changes a share by 10 to 60% of itself, and typically moves a centre by 0.1 eV, or by 0.3 for an early metal's d and 0.7 for a metal's p."}, "notes": ["Our DFT code projects the states on free atoms' orbitals, made orthogonal by Löwdin's method, and our own script averages over energy, so counts and shares are approximate.", "A shell's centre is the mean energy of the middle 80% of its filled states, over all its element's atoms, and its marks are the means around their 10% and 90% points. Its count includes its share of the bonds, so a formally empty shell has one too.", "Energies are from the Fermi level, and states are counted down to −12 eV. A shell may have gaps between its marks, so its centre is a mean and needn't be a level. Weight in a distant band can pull a mark far out, and the centre too.", "Densities of states are of both spins, and are converged to about 5%, except beside narrow peaks and in dips. Those at the Fermi level are averaged over about 0.1 eV, so beside a steep edge they take in its tail.", "The rest of the states lies in shells that aren't named, such as most elements' outer s, or in no orbital, as between the atoms. Most metals' empty p shells aren't projected on, so their neighbours' counts and shares take in part of that weight.", "The remaining notes are on the crystal's structure and ground state.", "r²SCAN puts the magnetic metals Cr, Fe and Co too low in energy beside many of their compounds, so one that has been made can seem unstable, most of all where that element is among its competing phases.", "r²SCAN can give a metal moments that are too large, or that the real one lacks, and can choose the wrong order."], "caution": "The crystal's structure or ground state is in some doubt; see the notes after the results.", "values": {"filled_shells": {"Fe 3d": {"electrons_per_atom": 6.4, "centre_eV": -3.95, "lower_mark_eV": -5.8, "upper_mark_eV": -1.4}, "Rh 4d": {"electrons_per_atom": 8.4, "centre_eV": -3.36, "lower_mark_eV": -5.7, "upper_mark_eV": -1.6}, "Pd 4d": {"electrons_per_atom": 9.4, "centre_eV": -3.74, "lower_mark_eV": -5.6, "upper_mark_eV": -1.9}}, "states_at_the_fermi_level_per_eV_per_atom": 0.9, "mean_states_per_eV_per_atom_in_ranges_from_the_fermi_level": {"−1.5 to 0 eV": 0.47, "−0.3 to 0 eV": 0.68, "0 to 0.3 eV": 1.11, "0 to 1.5 eV": 1.27}, "shares_at_the_fermi_level_percent": {"Fe 3d": 75, "Rh 4d": 12, "Pd 4d": 4, "the rest": 9}, "states_at_the_fermi_level_per_eV_per_atom_of_its_element": {"Fe 3d": 1.35, "Rh 4d": 0.27, "Pd 4d": 0.35}}, "structure": {"cell": {"a": 3.002, "c": 14.984}, "sites": [["Fe", "1a", 0, 0, 0], ["Fe", "2g", 0, 0, 0.1988], ["Fe", "2g", 0, 0, 0.3968], ["Rh", "2h", 0.5, 0.5, 0.0996], ["Rh", "2h", 0.5, 0.5, 0.299], ["Pd", "1d", 0.5, 0.5, 0.5]], "relaxed_in": "r²SCAN", "starting_structure": "a calculated one from the Alexandria database"}, "ground_state": {"method": "r²SCAN", "program": "our DFT code", "energy_above_hull_meV_per_atom": 34, "magnetic_order": "ferromagnetic", "kind_of_order_is_decided_in_this_method": false}, "notes_on_the_results": {"notes": ["Within 1.5 eV of the Fermi level the density of states, per eV and atom and averaged over about 0.1 eV, is highest (1.44) at +0.55 eV. Within 1.5 eV of the Fermi level it is lowest (0.16) at −0.85 eV.", "The remaining notes are on the crystal's structure and ground state.", "The crystal's relaxation moved far from the starting structure.", "The magnetic order is undecided, since the lowest states are too close to rank with confidence.", "The ground state leaves out spin–orbit coupling, which is strong on Rh, and can change or remove the moments, and with them the order and any gap."]}, "run_times": {"this_property": ["Our DFT code, r²SCAN single point with density of states (10 atoms, 432 k-points, 2,420-point k-mesh for the density of states, spin-polarised): 77 s on 16 vCPUs (Intel Xeon)."]}}